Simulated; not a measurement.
{"formula": "NiAl2GeO6", "space_group": "R3", "property": "effective masses", "method": {"name": "r²SCAN+U without spin–orbit coupling or phonons, as the bare bands' conductivity masses, averaged over each edge's carriers at 300 K", "program": "The DFT code and BoltzTraP2 26.3.1"}, "notes": ["A carrier's mass is the harmonic mean over directions.", "The distance to the next band is the least at one k-point, among the states within 0.1 eV of the edge.", "The moments are held in their order, which a real crystal may have lost at 300 K. Another order, even of nearly the same energy, can halve or double a heavy mass.", "These masses can depend strongly on the U, and with the same U two codes differed by a quarter in one of our tests. Real carriers in such a crystal may hop as small polarons, which are left out.", "The remaining notes are on the crystal's structure and ground state.", "In our tests on oxides of divalent Mn or Ni, the gap in r²SCAN with a U was mostly too narrow, by up to 1.8 eV.", "r²SCAN+U can choose the wrong magnetic order, or give one to a crystal that really has none."], "caution": "Some of these results are doubtful; see the notes after them.", "values": {"electron_mass_mₑ": 14, "electron_masses_by_direction_mₑ": {"in the ab plane": 12, "along c": 19}, "electron_density_of_states_mass_mₑ": 13, "effective_density_of_conduction_states_at_300_K_per_cm3": 1.1e+21, "distance_to_the_next_conduction_band_of_its_spin_eV": 0.02, "hole_mass_mₑ": 6.8, "hole_masses_by_direction_mₑ": {"in the ab plane": 5.2, "along c": 18}, "hole_density_of_states_mass_mₑ": 9.2, "effective_density_of_valence_states_at_300_K_per_cm3": 7e+20, "distance_to_the_next_valence_band_of_its_spin_eV": 0.0}, "structure": {"cell": {"a": 4.86, "c": 13.234}, "sites": [["Ni", "3a", 0, 0, 0], ["Al", "3a", 0, 0, 0.2059], ["Al", "3a", 0, 0, 0.7067], ["Ge", "3a", 0, 0, 0.5059], ["O", "9b", 0.0178, 0.3467, 0.7765], ["O", "9b", 0.0537, 0.6948, 0.2709]], "relaxed_in": "r²SCAN+U (U = 2.4 eV on Ni)", "starting_structure": "a calculated one from the Alexandria database"}, "ground_state": {"method": "r²SCAN+U", "program": "dft", "energy_above_hull_meV_per_atom": 38, "magnetic_order": "antiferromagnetic", "kind_of_order_is_decided_in_this_method": false}, "notes_on_the_results": {"notes": ["The magnetic cell is twice as large as the crystal's primitive cell. That folds the bands, so the next band can be the same one, brought from another wavevector.", "The remaining notes are on the crystal's structure and ground state.", "The magnetic order is undecided, since the lowest states are too close to rank with confidence.", "The gap depends on the order: in r²SCAN+U and on the same k-points, another state, with a net moment of 2.0 μB per formula unit, has a gap that is 0.22 eV narrower."], "on_the_method": {"known_error": "We have no test on magnets or on bands as narrow as its electrons' and holes', whose masses depend strongly on the functional and the U, and whose real carriers often hop as small polarons."}}, "run_times": {"this_property": ["r²SCAN+U single point with band energies, 7 runs (20 atoms, 256 k-points, spin-polarised): from 42 s (bands at 1 k-point) to 2.1 min (bands at 320 k-points) on 16 vCPUs, summing to 9.7 min.", "BoltzTraP2, band interpolation and Boltzmann transport (20 atoms, 10 bands, 568 irreducible k-points): 38 s on 4 vCPUs (Intel Xeon).", "Together these used 2.6 vCPU-hours."]}}